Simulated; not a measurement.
{"series": "on bare Si(100), with buckled dimers (p(2×2)): M(NMe₂)₄ dissociates at its bond to NMe₂", "what_changes": "the central atom M", "about": "These values are gathered from the members' own records, and the series may have further members that aren't given here. A pair of members is compared in the methods that have both. The methods disagree on it if two put it in opposite orders, each by more than any stated margin, and it's otherwise too close to tell if one is within that margin. Signs are counted likewise. A percentage is null where the mean size is within the margin. Agreement between methods doesn't show that they're right.", "quantities": [{"quantity": "the adsorption energy, in eV", "methods_and_checks": ["Plane-wave PAW DFT on slabs in VASP 6.6.1, with no zero-point terms. A learned potential proposed the structures, r²SCAN+rVV10 converged them, and any other method is a single point on those. This sort of step missed our check against measurements. Against 2 measured activation energies of water's and methanol's sticking on Si(001), with zero-point terms added, r²SCAN+rVV10 was off by 0.45 eV on average (123% of their mean size), and too low in each. On the same structures the error was 0.27 eV (74%) in HSE06-D3(BJ), 0.33 eV (92%) in rev-vdW-DF2, 0.15 eV (40%) in RPBE. An apparent activation energy of sticking is only a rough measure of the saddle's energy from the gas. No precursor was checked. These checks, and any counts of repeated searches, are from calculations in our DFT code, another code. On our DFT code's structures for 81 cases, VASP's barriers and energies differed from that code's by a mean 0.016 eV in r²SCAN+rVV10 (1.4% of their mean size), by 0.009 eV or less in HSE06-D3(BJ) and RPBE (under 1%), and by 0.031 eV in rev-vdW-DF2 (3%). In the 38 quickest of 64 cases that were repeated whole, r²SCAN+rVV10's values differed by a median 0.013 eV (1%). But three of those searches ended with another path or site, and had values up to fourfold, or 1.5 eV, apart. RPBE has no dispersion term, so can put a state that dispersion binds, as it does a large adsorbed molecule, far too high. The methods' agreement is therefore also counted without it."], "members": [{"member": "Sn", "note": "Its own record lists a doubt. A deeper minimum, in which a bond had already parted, isn't counted.", "r²SCAN+rVV10": -2.09, "HSE06-D3(BJ)": -2.15, "rev-vdW-DF2": -1.99, "RPBE": 0.12}, {"member": "Zr", "note": "Its own record lists a doubt.", "r²SCAN+rVV10": -4.49, "HSE06-D3(BJ)": -4.55, "rev-vdW-DF2": -4.08, "RPBE": -1.62}], "agreement": {"margin": 0.03, "all methods but RPBE": {"on_each_member's_sign": {"agree": 2, "disagree": 0}, "on_each_pair's_order": {"agree": 1, "disagree": 0}}, "all methods": {"on_each_member's_sign": {"agree": 1, "disagree": 1}, "on_each_pair's_order": {"agree": 1, "disagree": 0}}, "HSE06-D3(BJ) against r²SCAN+rVV10": {"on_each_member's_sign": {"agree": 2, "disagree": 0}, "on_each_pair's_order": {"agree": 1, "disagree": 0}, "mean_difference": -0.06, "mean_absolute_difference_as_percent_of_the_mean_size": 1.8, "mean_absolute_difference_in_changes_between_members_as_percent_of_their_mean_size": 0.0}, "rev-vdW-DF2 against r²SCAN+rVV10": {"on_each_member's_sign": {"agree": 2, "disagree": 0}, "on_each_pair's_order": {"agree": 1, "disagree": 0}, "mean_difference": 0.255, "mean_absolute_difference_as_percent_of_the_mean_size": 7.8, "mean_absolute_difference_in_changes_between_members_as_percent_of_their_mean_size": 12.9}, "RPBE against r²SCAN+rVV10": {"on_each_member's_sign": {"agree": 1, "disagree": 1}, "on_each_pair's_order": {"agree": 1, "disagree": 0}, "mean_difference": 2.54, "mean_absolute_difference_as_percent_of_the_mean_size": 77.2, "mean_absolute_difference_in_changes_between_members_as_percent_of_their_mean_size": 27.5}}}, {"quantity": "the reaction energy, in eV", "methods_and_checks": ["Plane-wave PAW DFT on slabs in VASP 6.6.1, with no zero-point terms. A learned potential proposed the structures, r²SCAN+rVV10 converged them, and any other method is a single point on those. This sort of step missed our check against measurements. Against 2 measured activation energies of water's and methanol's sticking on Si(001), with zero-point terms added, r²SCAN+rVV10 was off by 0.45 eV on average (123% of their mean size), and too low in each. On the same structures the error was 0.27 eV (74%) in HSE06-D3(BJ), 0.33 eV (92%) in rev-vdW-DF2, 0.15 eV (40%) in RPBE. An apparent activation energy of sticking is only a rough measure of the saddle's energy from the gas. No precursor was checked. These checks, and any counts of repeated searches, are from calculations in our DFT code, another code. On our DFT code's structures for 81 cases, VASP's barriers and energies differed from that code's by a mean 0.016 eV in r²SCAN+rVV10 (1.4% of their mean size), by 0.009 eV or less in HSE06-D3(BJ) and RPBE (under 1%), and by 0.031 eV in rev-vdW-DF2 (3%). In the 38 quickest of 64 cases that were repeated whole, r²SCAN+rVV10's values differed by a median 0.013 eV (1%). But three of those searches ended with another path or site, and had values up to fourfold, or 1.5 eV, apart. RPBE has no dispersion term, so can put a state that dispersion binds, as it does a large adsorbed molecule, far too high. The methods' agreement is therefore also counted without it."], "members": [{"member": "Sn", "note": "Its own record lists a doubt. A deeper minimum, in which a bond had already parted, isn't counted.", "r²SCAN+rVV10": -5.59, "HSE06-D3(BJ)": -5.69, "rev-vdW-DF2": -5.29, "RPBE": -2.98}, {"member": "Zr", "note": "Its own record lists a doubt.", "r²SCAN+rVV10": -5.42, "HSE06-D3(BJ)": -5.59, "rev-vdW-DF2": -4.93, "RPBE": -2.36}], "agreement": {"margin": 0.03, "all methods but RPBE": {"on_each_member's_sign": {"agree": 2, "disagree": 0}, "on_each_pair's_order": {"agree": 1, "disagree": 0}}, "all methods": {"on_each_member's_sign": {"agree": 2, "disagree": 0}, "on_each_pair's_order": {"agree": 1, "disagree": 0}}, "HSE06-D3(BJ) against r²SCAN+rVV10": {"on_each_member's_sign": {"agree": 2, "disagree": 0}, "on_each_pair's_order": {"agree": 1, "disagree": 0}, "mean_difference": -0.135, "mean_absolute_difference_as_percent_of_the_mean_size": 2.5, "mean_absolute_difference_in_changes_between_members_as_percent_of_their_mean_size": 41.2}, "rev-vdW-DF2 against r²SCAN+rVV10": {"on_each_member's_sign": {"agree": 2, "disagree": 0}, "on_each_pair's_order": {"agree": 1, "disagree": 0}, "mean_difference": 0.395, "mean_absolute_difference_as_percent_of_the_mean_size": 7.2, "mean_absolute_difference_in_changes_between_members_as_percent_of_their_mean_size": 111.8}, "RPBE against r²SCAN+rVV10": {"on_each_member's_sign": {"agree": 2, "disagree": 0}, "on_each_pair's_order": {"agree": 1, "disagree": 0}, "mean_difference": 2.83, "mean_absolute_difference_as_percent_of_the_mean_size": 51.5, "mean_absolute_difference_in_changes_between_members_as_percent_of_their_mean_size": 264.7}}}]}